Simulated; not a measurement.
{"material": "amorphous Sn₅₁Zn₂₂W₂₀Ga₇ oxide", "nominal_atomic_percent": {"Ga": 2.38, "O": 66.04, "Sn": 17.32, "W": 6.79, "Zn": 7.47}, "how_its_cells_were_made": "The learned potential PET-MAD-S 1.6 cooled 6 melts of about 100 atoms (starting temperature 3000 to 3600 K) at 66 to 80 K/ps, with its pressure corrected to DFT's, to 45% of their starting temperature, and then to 300 K in a few ps. VASP, in r²SCAN+rVV10 without spin, then relaxed each glass's atoms and volume at 0 K. Springs kept the hot anions from pairing. So fast a quench leaves more disorder than a real glass has, and the composition may really crystallise or unmix.", "cell": "Number 4 of 6. One cell's values scatter about the glass's.", "atoms_in_the_cell": {"Ga": 4, "O": 65, "Sn": 17, "W": 6, "Zn": 7}, "structure": {"method": "A learned potential's quench, last relaxed in r²SCAN+rVV10 by our DFT code.", "cubic_cell_side_angstrom": 10.866, "positions_angstrom": {"Ga": [[7.41, 4.45, 9.28], [3.58, 10.05, 1.36], [10.03, 8.49, 4.63], [0.33, 3.12, 3.31]], "O": [[7.6, 10.86, 6.45], [10.54, 9.12, 10.66], [4.97, 8.03, 8.87], [7.19, 2.14, 1.14], [7.27, 5.66, 7.25], [5.86, 10.12, 3.19], [2.15, 7.26, 8.26], [10.2, 6.29, 8.33], [6.43, 6.97, 1.57], [2.16, 7.47, 2.43], [8.02, 8.45, 3.8], [7.76, 0.27, 9.39], [3.45, 5.59, 3.58], [2.43, 0.09, 0.21], [4.96, 0.42, 0.95], [5.28, 7.86, 3.47], [9.0, 3.5, 9.43], [8.47, 8.26, 1.24], [1.85, 7.88, 10.7], [7.72, 6.3, 9.56], [3.97, 1.7, 8.63], [7.34, 4.51, 0.43], [10.84, 4.75, 4.19], [10.76, 2.04, 4.85], [4.9, 1.73, 5.94], [5.04, 1.89, 3.09], [0.56, 9.94, 2.13], [10.8, 4.01, 6.97], [6.91, 3.76, 3.48], [10.38, 6.58, 0.27], [8.68, 5.46, 2.33], [9.54, 7.3, 5.95], [3.54, 3.18, 10.86], [0.03, 0.56, 9.59], [7.19, 10.16, 1.34], [4.48, 5.5, 8.89], [1.66, 6.38, 5.54], [6.89, 8.34, 7.07], [5.32, 4.7, 5.9], [1.56, 1.5, 7.65], [2.37, 0.94, 5.32], [3.95, 9.59, 6.07], [3.08, 10.22, 3.13], [1.13, 9.05, 5.18], [9.53, 2.91, 2.44], [2.33, 3.5, 4.55], [7.66, 1.04, 3.58], [2.23, 10.02, 7.8], [10.61, 7.41, 3.22], [4.25, 8.4, 0.83], [9.99, 10.36, 4.39], [9.47, 0.7, 0.73], [4.06, 6.96, 6.2], [1.16, 1.53, 2.64], [5.4, 10.52, 8.08], [1.42, 4.94, 9.76], [10.81, 9.05, 7.99], [10.03, 0.57, 6.94], [0.9, 2.67, 0.18], [2.82, 3.92, 7.08], [8.12, 2.69, 5.95], [6.23, 3.34, 8.43], [1.37, 4.48, 2.02], [8.26, 8.83, 9.02], [3.44, 5.72, 0.6]], "Sn": [[1.24, 10.73, 3.94], [4.16, 6.82, 2.14], [3.4, 5.1, 5.56], [3.58, 7.12, 9.91], [6.3, 3.1, 6.43], [8.32, 6.38, 0.59], [0.42, 7.6, 9.35], [0.46, 8.07, 1.42], [1.29, 2.82, 6.2], [8.97, 1.08, 5.18], [1.33, 6.02, 3.52], [5.51, 6.62, 7.53], [2.45, 8.25, 6.53], [0.62, 0.69, 0.82], [8.51, 7.18, 7.72], [3.65, 0.51, 7.07], [8.69, 9.86, 10.8]], "W": [[0.46, 10.85, 7.99], [7.98, 3.79, 2.15], [2.03, 4.07, 0.32], [6.88, 8.59, 2.5], [7.07, 10.06, 7.93], [6.32, 0.95, 2.31]], "Zn": [[4.41, 9.42, 4.3], [4.09, 3.63, 8.6], [3.67, 2.07, 4.33], [10.57, 5.62, 5.99], [3.93, 1.25, 10.42], [8.61, 1.92, 10.34], [10.59, 4.35, 8.82]]}}, "density": {"method": "The volume that VASP's r²SCAN+rVV10 gave after the learned potential's quench.", "known_error": "It was 4% from the measured density (root mean square) in 45 oxide glasses and dense films.", "g_per_cm3": 6.34}, "thermal_conductivity": {"method": "Calculated by the harmonic theory of Allen and Feldman, in r²SCAN+rVV10 without spin, by our plane-wave PAW DFT code. That relaxed the cell's atoms again at its volume, to 0.003 eV/Å, and found its force constants by perturbation theory, at 500 eV and Γ. They were interpolated to 4×4×4 wavevectors, with the long-ranged forces of the Born charges. A mode's diffusivity sums its couplings to the others by the heat flux, and we gave that sum's delta function a Gaussian's standard deviation of 1.1 meV, which is four spacings of the lower half of the modes. The modes have Bose–Einstein statistics, and the structure is frozen at every temperature. Anharmonicity, the long free paths of sound waves, any electrons' heat and a film's interfaces are left out.", "known_error": "It usually reads low, and it failed its check on films. For about 55 bulk oxide glasses at room temperature, it gave a median 0.8 of the measured value, and 0.65 to 1.1 for eight in ten. About a quarter of those were measured as diffusivities, which we multiplied by our own heat capacities. For 19 oxide and nitride films the median was 0.8 too, but that range was 0.5 to 1.6, and it predicted the changes between one laboratory's films no better than assuming none. In–Zn and In–Ga–Zn oxides read 0.45 to 0.75, and no oxide of Hf or Zr could be checked. Other temperatures are nearly unchecked, and the cold values can be much lower still, as Si₃N₄'s was at 100 K.", "at_300_k_w_per_m_k": 0.697, "along_x_y_and_z_at_300_k_w_per_m_k": [0.668, 0.718, 0.706], "by_temperature_w_per_m_k": {"100 K": 0.392, "150 K": 0.513, "200 K": 0.597, "250 K": 0.655, "300 K": 0.697, "400 K": 0.75, "500 K": 0.779, "600 K": 0.797}}, "dielectric_response": {"method": "Perturbation theory in r²SCAN+rVV10 by our DFT code, on a shifted 2×2×2 mesh, with the ions' part from the harmonic modes at Γ. One soft mode can dominate that part in a cell.", "known_error": "These weren't themselves checked against measurements. In 356 oxide cells both constants were a median 2% above those of a method in VASP, whose static constant erred by about 25% against measured oxides. That one was 1.6 to 1.8 times too high for five of nine films with much La or Zr, and only 0.4 to 0.6 of the four highest measured constants, those of Nb₂O₅, SrTa₂O₆, LaLuO₃ and a bismuth borate.", "electronic_dielectric_constant": 4.08, "static_dielectric_constant": 15.3, "mean_born_charges_e": {"Ga": 3.21, "O": -2.02, "Sn": 4.19, "W": 5.22, "Zn": 2.23}}, "run_times": ["r²SCAN+rVV10 relaxation, perturbation theory with a field and Allen–Feldman sums in our DFT code (99 atoms): 668 s on 16 vCPUs (AMD EPYC)."]}